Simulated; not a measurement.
{"property": "segregation of a dopant, solute or vacancy to a planar fault", "host": "Pt", "host_structure": "fcc", "fault": "intrinsic stacking fault on (1 1 1)", "guest": "As on a site of Pt", "series": ["Guests on sites of Pt at the intrinsic stacking fault on (1 1 1) in fcc Pt"], "definition": "A segregation energy is that of the cell with the guest at a site, less that with it at the reference, 12.6 Å from the fault's middle. A negative one means that the fault binds the guest.", "method": "r²SCAN, with plane waves and PAW, in a fixed periodic cell of 132 sites, in which the faults lie 25 Å apart and the guest 9.7 Å from its images. The learned potential PET-MAD, which knows no charge, relaxed 15 starts, with the guest or its neighbours pushed off each site. The plane waves faded out smoothly about a cutoff of 570 eV, with Gaussian smearing of 0.2 eV, and energies are taken to zero width. It was relaxed on 4×4×1 k-points, and its energy is on 7×7×2. The DFT code's search for lower electronic states ran on each final structure, on the coarser mesh, and included magnetic ones. PBEsol and RPBE repeated the main sites as single points on r²SCAN's structures, at 330 and 330 eV. The structures were scaled by 0.994 for PBEsol and 1.013 for RPBE, which brings the pure host to that functional's own volume. There is no spin–orbit coupling, and no vibration or temperature. Neighbours are listed out to 3.40 Å, or to 1.22 times the nearest one's distance if that is more. As the guest left the centre of a far site, it was also pushed that way at each site where it had stayed at the centre, and relaxed again.", "known_errors": "No segregation energy has been checked directly. The changes that they imply in an intrinsic fault's energy missed their check against four measured alloys of Cu and Ag, with 5 to 10% of solute: all fell, as measured, but the median error was 75% (8 mJ/m²), and the three of Cu fell too far. Wider or longer cells, or denser k-meshes, moved the energies of ten substitutional solutes in nonmagnetic elemental metals by 0.005 eV (5%) on average, and at most by 0.02. Larger cells weren't tried in compounds. A search with three times the starts and no symmetry changed one of 13 cases drawn at random, none of them an interstitial, by over 0.01 eV. That was Ni in TiN, by 0.06, which can leave its site in several directions. A metal's expansion is an estimate, corrected by the finer mesh's stress and a guessed stiffness, and can differ by 0.05 Å from its relaxed structure's.", "doubts": ["Some of these results are doubtful; see the notes after them."], "segregation_energy_on_the_site_nearest_the_fault's_middle_eV": {"r2SCAN": -0.177, "PBEsol": -0.159, "RPBE": -0.159}, "agreement": "The methods agree on the sign. They span 0.018, or 11% of their mean size.", "sites": [{"height_ang": -1.17, "segregation_energy_eV": {"r2SCAN": -0.177, "PBEsol": -0.159, "RPBE": -0.159}, "r2SCAN": {"without_the_guest": {"stacking": "hexagonal", "neighbours_ang": "6 Pt at 2.787, 3 Pt at 2.806, 3 Pt at 2.832", "bader_charge_e": -0.01}, "neighbours_ang": "1 Pt at 2.551, 2 Pt at 2.629, 1 Pt at 2.706, 1 Pt at 2.715, 1 Pt at 2.772, 1 Pt at 2.778, 2 Pt at 2.913, 1 Pt at 2.998, 2 Pt at 3.082", "move_off_the_site_ang": 0.34, "bader_charge_e": 0.51, "segregation_on_the_coarser_mesh_eV": -0.15}}, {"height_ang": -3.46, "segregation_energy_eV": {"r2SCAN": -0.125, "PBEsol": -0.103, "RPBE": -0.11}, "r2SCAN": {"without_the_guest": {"stacking": "cubic", "neighbours_ang": "3 Pt at 2.781, 6 Pt at 2.787, 3 Pt at 2.806", "bader_charge_e": 0.01}, "neighbours_ang": "3 Pt at 2.573, 2 Pt at 2.791, 4 Pt at 2.796, 3 Pt at 3.058", "move_off_the_site_ang": 0.35, "bader_charge_e": 0.53, "segregation_on_the_coarser_mesh_eV": -0.121}}, {"height_ang": -5.73, "segregation_energy_eV": {"r2SCAN": -0.013}, "r2SCAN": {"without_the_guest": {"stacking": "cubic", "neighbours_ang": "6 Pt at 2.783, 6 Pt at 2.787", "bader_charge_e": 0.0}, "neighbours_ang": "2 Pt at 2.597, 1 Pt at 2.607, 2 Pt at 2.770, 2 Pt at 2.788, 2 Pt at 2.796, 1 Pt at 2.968, 2 Pt at 2.975", "move_off_the_site_ang": 0.24, "bader_charge_e": 0.53, "segregation_on_the_coarser_mesh_eV": -0.035}}, {"height_ang": -10.28, "segregation_energy_eV": {"r2SCAN": 0.005}, "r2SCAN": {"without_the_guest": {"stacking": "cubic", "neighbours_ang": "12 Pt at 2.787", "bader_charge_e": 0.0}, "neighbours_ang": "12 Pt at 2.777", "move_off_the_site_ang": 0.0, "bader_charge_e": 0.5, "segregation_on_the_coarser_mesh_eV": 0.005}}, {"height_ang": -12.56, "role": "the reference", "stands_at_eV": 0.0, "r2SCAN": {"without_the_guest": {"stacking": "cubic", "neighbours_ang": "12 Pt at 2.787", "bader_charge_e": 0.0}, "neighbours_ang": "2 Pt at 2.635, 1 Pt at 2.645, 1 Pt at 2.763, 1 Pt at 2.768, 1 Pt at 2.779, 1 Pt at 2.784, 2 Pt at 2.800, 1 Pt at 2.925, 2 Pt at 2.939", "move_off_the_site_ang": 0.19, "bader_charge_e": 0.51}}], "change_in_the_fault's_energy_for_each_percent_of_those_sites_mJ_per_m2": {"about": "It's an estimate for dilute guests spread at random, with no segregation. One part sums the energies on the 6 atomic planes of Pt nearest the fault, and is uncertain by about 0.7, from the reference alone. The other is from the fault's own stress, as each per cent changes the lattice by +0.027%, taken as alike along all axes.", "r2SCAN": -13.9, "its_parts": {"from_the_sites": -15.0, "from_the_lattice": 1.1}}, "relaxation_volume_at_the_reference_from_the_cell's_pressure_r2SCAN_ang3": 1.2, "clean_fault_r2SCAN": {"energy_mJ_per_m2": 336, "expansion_along_the_normal_ang": 0.08, "volume_for_each_site_ang3": 15.36}, "perfect_crystal_r2SCAN": {"space_group": "Fm-3m (225)", "unstrained_cell_to_which_the_indices_refer": {"a_ang": 3.942, "b_ang": 3.942, "c_ang": 3.942, "alpha": 90.0, "beta": 90.0, "gamma": 90.0}, "bulk_modulus_at_fixed_shape_and_sites_GPa": 271}, "structures_r2SCAN": {"about": "The atoms are those nearest the guest, in Å from it, with z along the fault's normal.", "cell_ang": [[8.361, -4.827, 0.0], [0.0, 9.655, 0.0], [0.0, 0.0, 25.116]], "at_a_height_of_-1.17_ang": ["As 0.000 0.000 0.000", "Pt 1.334 0.774 2.031", "Pt -0.099 -1.695 2.005", "Pt -1.521 0.767 2.005", "Pt 2.685 -0.054 -0.328", "Pt 1.294 2.364 -0.328", "Pt 1.267 -2.444 -0.331", "Pt -1.484 2.325 -0.331", "Pt -2.894 -0.067 -0.332", "Pt -1.510 -2.470 -0.332", "Pt 1.287 0.748 -2.602", "Pt -0.101 -1.649 -2.601", "Pt -1.481 0.743 -2.600", "Pt 2.683 -1.659 2.005", "Pt -0.099 3.158 2.005", "Pt -2.872 -1.654 1.999", "Pt 2.690 -1.661 -2.619", "Pt -0.096 3.166 -2.619", "Pt -2.884 -1.661 -2.620", "Pt -0.097 -0.052 4.314", "Pt 4.103 0.760 2.010", "Pt 2.706 3.179 2.011", "Pt 4.074 2.356 -0.328", "Pt 1.294 -4.089 2.009", "Pt -2.898 3.171 2.009", "Pt 4.083 -2.470 -0.329", "Pt -0.102 4.777 -0.329", "Pt 4.081 0.749 -2.624", "Pt 2.686 3.166 -2.625", "Pt 1.296 -4.063 -2.626"], "at_the_reference": ["As 0.000 0.000 0.000", "Pt -1.400 -0.789 2.088", "Pt 1.397 -0.789 2.091", "Pt -0.001 1.630 2.082", "Pt 1.383 -2.384 -0.192", "Pt -1.388 -2.387 -0.194", "Pt 2.772 0.025 -0.193", "Pt -2.777 0.023 -0.195", "Pt -1.391 2.421 -0.195", "Pt 1.390 2.425 -0.195", "Pt -0.002 -1.581 -2.461", "Pt 1.383 0.819 -2.460", "Pt -1.386 0.817 -2.459", "Pt -0.003 -3.212 2.090", "Pt 2.794 1.635 2.088", "Pt -2.798 1.634 2.088", "Pt 2.785 -1.590 -2.464", "Pt -2.789 -1.591 -2.465", "Pt -0.002 3.237 -2.464", "Pt -0.002 -1.593 4.366", "Pt 1.393 0.825 4.365", "Pt -1.397 0.824 4.364", "Pt 2.776 -3.198 2.093", "Pt -2.781 -3.199 2.091", "Pt 4.173 -0.778 2.091", "Pt -4.178 -0.777 2.091", "Pt -1.400 4.032 2.090", "Pt 4.175 -2.392 -0.188", "Pt -0.002 -4.812 -0.189", "Pt -4.178 -2.392 -0.189"]}, "notes_on_the_results": {"doubts": ["The lowest form found isn't the same at every site, so a lower one may have been missed at some."]}, "run_times": ["r²SCAN relaxation of the perfect crystal, in the DFT code (1 atoms): 16 s on 8 vCPUs (AMD EPYC).", "r²SCAN relaxation of a fault, with single points of it and of the perfect crystal, in the DFT code (11 atoms): 445 s on 16 vCPUs (AMD EPYC).", "a search of a guest's sites and forms on the learned potential PET-MAD (132 atoms): 58 s on 16 vCPUs (Intel Xeon).", "r²SCAN runs of the wide cell without a guest, in the DFT code, 2 runs (132 atoms): 76 to 1,189 s each on 16 vCPUs (AMD EPYC).", "r²SCAN relaxation and single point of a guest at one site, in the DFT code, 9 runs (132 atoms): 1,402 to 6,329 s each on 16 vCPUs (AMD EPYC, Intel Xeon).", "r²SCAN relaxation and single point of a guest at one site, in the DFT code, 2 runs (132 atoms): 139 to 140 s each on one H100.", "PBEsol search for the perfect crystal's volume, in the DFT code (1 atoms): 5 s on 8 vCPUs (AMD EPYC).", "PBEsol single points on r²SCAN's structures, in the DFT code, 3 runs (132 atoms): 636 to 1,327 s each on 16 vCPUs (AMD EPYC).", "RPBE search for the perfect crystal's volume, in the DFT code (1 atoms): 5 s on 8 vCPUs (AMD EPYC).", "RPBE single points on r²SCAN's structures, in the DFT code, 3 runs (132 atoms): 854 to 1,374 s each on 16 vCPUs (AMD EPYC)."]}